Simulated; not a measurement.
{"formula": "V2Te2O9", "space_group": "Fdd2", "property": "surface energy and band edges", "of": {"face": "(1 1 1)", "terminations": ["O, with half a plane of O at 0.66 Å and O at 0.85 Å beneath it as cut", "half a plane of O, with Te at 0.79 Å beneath it as cut"]}, "method": {"name": "r²SCAN on a slab", "program": "dft"}, "notes": ["The cut isn't flat, but goes round some atoms.", "The cut breaks 4.2 V–O (1.87 to 2.06 Å) bonds per nm², for the two new faces together.", "The slab's two sides differ, so its energy and stress are their means, and any pair of numbers is in the order of the terminations.", "The slab is bare and stoichiometric. A learned potential (PET-OMat) chose its cut.", "The values leave out spin–orbit coupling.", "The remaining notes are on the crystal's structure and ground state.", "In our tests on thirteen oxides of pentavalent V, the gap in r²SCAN was from 13% narrower than the measured one to 30% wider, and more often wider."], "caution": "Some of these results are doubtful; see the notes after them.", "values": {"mean_surface_energy_J_per_m2": null, "ionisation_energy_eV": null, "electron_affinity_eV": null}, "structure": {"cell": {"a": 6.82, "b": 28.246, "c": 7.191}, "sites": [["V", "16b", 0.0518, 0.1594, 0], ["Te", "16b", 0.0668, 0.2024, 0.4535], ["O", "8a", 0, 0, 0.1203], ["O", "16b", 0.0036, 0.0961, 0.2053], ["O", "16b", 0.0221, 0.3055, 0.7089], ["O", "16b", 0.035, 0.108, 0.8248], ["O", "16b", 0.1053, 0.2022, 0.8634]], "relaxed_in": "r²SCAN", "starting_structure": "a measured one from the Crystallography Open Database", "slab": {"atoms": 130, "thickness_A": 24.4, "surface_cell": {"a": 4.96, "b": 14.53, "gamma": 99.3}}}, "ground_state": {"method": "r²SCAN", "program": "dft", "energy_above_hull_meV_per_atom": 0, "magnetic_order": "none"}, "notes_on_the_results": {"notes": ["As cut, the slab has an electric field inside, from a polar cut or from charge that passes between its sides, and it wasn't relaxed. Another termination of this face needn't have one. Such a field tilts a slab's levels, and makes its energy depend on its thickness. So its figures are unreliable, and none is given as a value."], "on_the_method": {"known_error": "None applies, since it gives no value."}}, "run_times": {"this_property": ["The learned potential PET-OMat, first guess at the structure, which DFT may not use (26 atoms): 11 s on 4 vCPUs (Intel Xeon).", "The learned potential PET-OMat, screening and relaxations of candidate slabs, 6 runs: from 2.8 min (at most 128 atoms, 1 face) to 14 min (at most 128 atoms, 12 faces) on 16 vCPUs, summing to 34 min.", "r²SCAN relaxation in a fixed cell (26 atoms, 16 k-points, cell with vacuum, 8 steps): 36 s on 4 vCPUs (Intel Xeon 6975P-C).", "r²SCAN relaxation in a fixed cell, 3 runs (cell with vacuum, 10 steps): from 42 s (52 atoms, 16 k-points) to 3.7 min (156 atoms, 6 k-points) on 16 vCPUs (AMD EPYC), summing to 5.7 min.", "r²SCAN single point, 7 runs (26 atoms): from 18 s (50 k-points) to 90 s (60 k-points) on 4 vCPUs, summing to 5.6 min.", "r²SCAN single point, 19 runs: from 17 s (104 atoms, 2 k-points, cell with vacuum) to 13 min (130 atoms, 44 k-points, cell with vacuum) on 16 vCPUs, summing to 76 min.", "r²SCAN single point with band energies, 2 runs (cell with vacuum): 53 s (52 atoms, 25 k-points, bands at 38 k-points) and 6.3 min (156 atoms, 6 k-points, bands at 14 k-points) on 16 vCPUs.", "r²SCAN single point with band energies (26 atoms, 25 k-points, bands at 1 k-point): 22 s on 4 vCPUs (Intel Xeon).", "HSE06 single point with band energies (26 atoms, 25 k-points, bands at 1 k-point): 25 s on 16 vCPUs (AMD EPYC).", "HSE06 single point, 2 runs (cell with vacuum): 20 s (26 atoms, 9 k-points) and 1.9 min (104 atoms, 2 k-points) on 16 vCPUs (AMD EPYC).", "Together these used 34 vCPU-hours.", "These runs were for 8 cuts of its faces together."]}}